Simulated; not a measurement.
{"formula": "CuNiGaF6", "space_group": "P-31c", "property": "magnetic ordering temperature, exchange couplings and magnons", "method": {"name": "r²SCAN+U (U = 2.4 eV on Ni) fit to collinear orders' energies, with a classical Monte Carlo", "program": "The DFT code and UppASD 6.0.2", "known_error": "On oxides and fluorides with a U it was mostly too low, and came within a quarter of the measured ordering temperature for 7 of 9 in our first test but only 1 of 11 in a second, where it gave 0.1 to 2 times the measured one, and it was far too high for a ferromagnetic iodide."}, "notes": ["These values belong to the calculated collinear order, which may well not be the real one, and another order would have others.", "The couplings are from the energies of collinear orders, with the relaxed crystal held. 11 runs were made, in cells of up to 36 atoms. The k-meshes have 48 to 144 points.", "The magnons are from linear spin-wave theory without anisotropy.", "The Curie–Weiss temperature is much rougher than an ordering temperature, and can have the wrong sign where couplings compete.", "A coupling's neighbours are the number of such pairs that an atom of its first site has, on average.", "With the same couplings, quantum spins S would have mean-field and Curie–Weiss temperatures (S + 1)/S times as large as these classical ones.", "With a U the couplings and magnons may still be too strong. Classical spins order too low, which can hide that in the temperature.", "The remaining notes are on the crystal's structure and ground state.", "In our tests on five chlorides and bromides, the gap in r²SCAN with a U was up to 1.5 eV too narrow. We have tested no fluoride, whose gap may be several eV too narrow.", "r²SCAN+U can choose the wrong magnetic order, or give one to a crystal that really has none."], "caution": "The crystal's structure or ground state is in some doubt; see the notes after the results.", "structure": {"cell": {"a": 5.154, "c": 9.231}, "sites": [["Cu", "2b", 0, 0, 0], ["Ni", "2c", "1/3", "2/3", 0.25], ["Ga", "2d", "2/3", "1/3", 0.25], ["F", "12i", 0.0162, 0.366, 0.6372]], "relaxed_in": "r²SCAN+U (U = 2.4 eV on Ni)", "starting_structure": "a calculated one from the Alexandria database"}, "values": {"neel_temperature_K": 0.55, "mean_field_temperature_K": 0.91, "curie_weiss_temperature_K": -1.0, "model_keeps_the_order": true, "magnon_bandwidth_meV": 0.25, "fastest_magnon_speed_km_per_s": 0.17, "slowest_magnon_speed_km_per_s": 0.05, "mean_spins_with_what_they_induce_μB": {"Ni": 2.0}, "chief_couplings": [{"pair": "Ni–Ni", "distance_Å": 5.15, "neighbours": 6, "spins": "parallel", "J_meV": 0.0}, {"pair": "Ni–Ni", "distance_Å": 5.49, "neighbours": 6, "spins": "opposed", "J_meV": -0.05}, {"pair": "Ni–Ni", "distance_Å": 7.53, "neighbours": 6, "spins": "opposed", "J_meV": 0.01}]}, "ground_state": {"method": "r²SCAN+U", "program": "dft", "energy_above_hull_meV_per_atom": 117, "magnetic_order": "antiferromagnetic", "kind_of_order_is_decided_in_this_method": false}, "notes_on_the_results": {"notes": ["They are fitted to E = −Σ J e·e over pairs of unit vectors, so a positive J favours parallel spins. There are 4 couplings, out to 9.2 Å, which take in those of longer bonds. Of the couplings, 1 is too small to tell from none, and taken as none. The fit has no separate term for 3 bonds within that reach, the shortest at 8.93 Å, so their couplings are either missing or taken in by others. The fit misses the energies by 0.00 meV per spin, where those energies span 0.25 meV per spin.", "All of one atom's couplings add up to: Ni +0.23 meV. In such a sum each counts as positive where it favours this order. In the model, parallel spins lie 0.25 meV per spin above this order, with the structure held.", "In the model this order is stable against every small turn, so no spiral, canting or other order lies lower.", "The remaining notes are on the crystal's structure and ground state.", "The magnetic order is undecided, since the lowest states are too close to rank with confidence.", "The gap depends on the order: in r²SCAN+U and on the same k-points, another state, with a net moment of 2.0 μB per formula unit, has a gap that is 0.06 eV narrower."]}, "run_times": {"this_property": ["r²SCAN+U single point, 2 runs (18 atoms, 144 k-points, spin-polarised): 23 to 36 s each on 4 vCPUs (AMD EPYC).", "r²SCAN+U single point, 9 runs (36 atoms, spin-polarised): from 18 s (75 k-points) to 51 s (54 k-points) on 16 vCPUs (AMD EPYC), summing to 4.3 min.", "UppASD, classical Heisenberg Monte Carlo temperature scan with the model's ground state and spin waves (2 spins and 18 couplings per cell, supercells of some thousands of spins): 46 s on 16 vCPUs (AMD EPYC).", "Together these used 85 vCPU-minutes."]}}